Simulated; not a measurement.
{"formula": "Y2BrCl2", "space_group": "C2/m", "property": "spin–orbit splittings at the band edges", "method": {"name": "r²SCAN with spin–orbit coupling", "program": "dft", "known_error": "In our tests on 11 semiconductors with no atom heavier than tellurium, r²SCAN's split-off energies were typically 5% under the measured ones (in Carrier and Wei, arXiv:cond-mat/0403409), while its gaps are usually too narrow, and its spin splittings have had only one test against measurement (Sakano et al., arXiv:1205.3005)."}, "notes": ["The bands, and so the gap, were made self-consistent with spin–orbit coupling, with no atom moved.", "The crystal has an inversion, which with time reversal keeps every level twofold, so no band's spins are split.", "Coordinates of k are in the reciprocal axes of the conventional cell."], "caution": "The crystal's structure or ground state is in some doubt; see the notes after the results.", "structure": {"cell": {"a": 15.039, "b": 3.864, "c": 10.283, "beta": 117.23}, "sites": [["Y", "4i", 0.0904, 0, 0.4511], ["Y", "4i", 0.3653, 0, 0.2136], ["Br", "4i", 0.1497, 0, 0.0134], ["Cl", "4i", 0.2713, 0, 0.3853], ["Cl", "4i", 0.4469, 0, 0.7563]], "relaxed_in": "r²SCAN+rVV10", "starting_structure": "a calculated one from the Open Quantum Materials Database"}, "values": {"r²SCAN_gap_without_the_coupling_eV": 0.85, "r²SCAN_gap_with_the_coupling_eV": 0.85, "valence_top_at": "near k = (0, 0.3, 0.42)", "conduction_bottom_at": "near k = (1, 0.42, 0)", "valence_spin_splitting_meV": 0, "valence_spin_splitting_coefficient_α_eV_Å": 0, "conduction_spin_splitting_meV": 0, "conduction_spin_splitting_coefficient_α_eV_Å": 0}, "ground_state": {"method": "r²SCAN+rVV10", "program": "dft", "energy_above_hull_meV_per_atom": 0, "magnetic_order": "none"}, "notes_on_the_results": {"notes": ["Without the coupling, neither edge is a threefold level that lies clear of the other bands, so no split-off energy is given.", "The remaining notes are on the crystal's structure and ground state.", "The crystal's strongest bonds, judged by their lengths, formed layers before its relaxation, and now form a three-dimensional network.", "At its size, the gap in r²SCAN+rVV10 is typically 20 to 40% too narrow, by our tests, and can be under half the real one."]}, "run_times": {"this_property": ["r²SCAN single point, 2 runs (10 atoms): 7 s (36 k-points) and 16 s (160 k-points) on 4 vCPUs (Intel Xeon).", "r²SCAN single point with band energies (10 atoms, 96 k-points, bands at 142 k-points): 8 s on 16 vCPUs (AMD EPYC).", "r²SCAN single point with band energies (10 atoms, 96 k-points, bands at 42 k-points): 23 s on 4 vCPUs (Intel Xeon).", "r²SCAN+SOC single point with band energies (10 atoms, 60 k-points, with a search for the band edges over many further k-points): 12 s on 16 vCPUs (Intel Xeon).", "Together these used 8.4 vCPU-minutes."]}}